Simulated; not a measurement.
{"formula": "Pt9Zn2Sn", "space_group": "P4/mmm", "property": "orbital make-up of the electronic states", "method": {"name": "r²SCAN, with Löwdin's projections of the states", "program": "our DFT code", "known_error": "In our tests on 61 crystals, our DFT code and VASP agreed within 0.05 eV on a centre and 1 point on a share nine times in ten, but another choice of orbitals often changes a share by 10 to 60% of itself, and typically moves a centre by 0.1 eV, or by 0.3 for an early metal's d and 0.7 for a metal's p."}, "notes": ["Our DFT code projects the states on free atoms' orbitals, made orthogonal by Löwdin's method, and our own script averages over energy, so counts and shares are approximate.", "A shell's centre is the mean energy of the middle 80% of its filled states, over all its element's atoms, and its marks are the means around their 10% and 90% points. Its count includes its share of the bonds, so a formally empty shell has one too.", "In our tests against measurement (in arXiv:1505.05245 and arXiv:2007.11150), r²SCAN put the d states of Zn and Cd 1.6 to 3.2 eV too high.", "Energies are from the Fermi level, and states are counted down to −12 eV, or −17 for Zn 3d, Sn 5s and Sn 5p. A shell may have gaps between its marks, so its centre is a mean and needn't be a level. Weight in a distant band can pull a mark far out, and the centre too.", "Densities of states are of both spins, and are converged to about 5%, except beside narrow peaks and in dips. Those at the Fermi level are averaged over about 0.1 eV, so beside a steep edge they take in its tail.", "The rest of the states lies in shells that aren't named, such as most elements' outer s, or in no orbital, as between the atoms. Most metals' empty p shells aren't projected on, so their neighbours' counts and shares take in part of that weight.", "These states are calculated without spin–orbit coupling, which would split Pt 5d and Sn 5p."], "structure": {"cell": {"a": 3.936, "c": 11.837}, "sites": [["Pt", "1a", 0, 0, 0], ["Pt", "2e", 0, 0.5, 0.5], ["Pt", "2g", 0, 0, 0.3374], ["Pt", "4i", 0, 0.5, 0.1754], ["Zn", "2h", 0.5, 0.5, 0.3389], ["Sn", "1c", 0.5, 0.5, 0]], "relaxed_in": "r²SCAN", "starting_structure": "a calculated one from the Alexandria database"}, "values": {"filled_shells": {"Pt 5d": {"electrons_per_atom": 9.0, "centre_eV": -3.3, "lower_mark_eV": -5.9, "upper_mark_eV": -1.0}, "Zn 3d": {"electrons_per_atom": 10.0, "centre_eV": -7.03, "lower_mark_eV": -7.4, "upper_mark_eV": -5.7}, "Sn 5s": {"electrons_per_atom": 1.5, "centre_eV": -7.88, "lower_mark_eV": -10.7, "upper_mark_eV": -0.7}, "Sn 5p": {"electrons_per_atom": 2.5, "centre_eV": -5.22, "lower_mark_eV": -7.8, "upper_mark_eV": -1.8}}, "states_at_the_fermi_level_per_eV_per_atom": 0.73, "mean_states_per_eV_per_atom_in_ranges_from_the_fermi_level": {"−1.5 to 0 eV": 0.94, "−0.3 to 0 eV": 0.76, "0 to 0.3 eV": 0.66, "0 to 1.5 eV": 0.29}, "shares_at_the_fermi_level_percent": {"Pt 5d": 80, "Sn 5p": 2, "Sn 5s": 2, "the rest": 16}, "states_at_the_fermi_level_per_eV_per_atom_of_its_element": {"Pt 5d": 0.79, "Zn 3d": 0.015, "Sn 5s": 0.15, "Sn 5p": 0.17}}, "ground_state": {"method": "r²SCAN", "program": "our DFT code", "energy_above_hull_meV_per_atom": 6, "magnetic_order": "none"}, "notes_on_the_results": {"notes": ["Within 1.5 eV of the Fermi level the density of states, per eV and atom and averaged over about 0.1 eV, is highest (1.58) at the lower end of that range. Within 1.5 eV of the Fermi level it is lowest (0.070) at +0.95 eV."]}, "run_times": {"this_property": ["Our DFT code, r²SCAN single point with density of states (12 atoms, 243 k-points, 1,734-point k-mesh for the density of states): 23 s on 16 vCPUs (AMD EPYC)."]}}